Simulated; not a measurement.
{"property": "capture of carriers at a defect's level", "host": "wurtzite GaN", "formula": "GaN", "space_group": "P6_3mc", "defect": "As on a site of N next to Mg on a site of Ga", "symbol": "As_N–Mg_Ga", "level": "(+1/0)", "series": ["Capture at the levels of As_N–Mg_Ga in wurtzite GaN", "Capture at the (+1/0) level of As_N in wurtzite GaN, alone and with a neighbouring defect", "Capture at the (+1/0) level of Mg_Ga in wurtzite GaN, alone and with a neighbouring defect"], "method": "Every value is calculated by DFT, and not measured, in our plane-wave PAW DFT code. Each is under its method's name: the screened hybrid HSE06; DD-r²SCAN, which is r²SCAN with a share of 1/ε∞ = 0.184 of unscreened exact exchange; the middle-range hybrid HISS; or plain r²SCAN, whose gap is too narrow. The cell has 156 sites, on r²SCAN's lattice, with one mean-value k-point and smooth cutoffs centred on 480 eV (HSE06 and HISS) and 510 eV (DD-r²SCAN and r²SCAN). Each charge's start came from a search of many sites, shapes and spins in r²SCAN and HSE06, on an earlier build. HSE06 relaxed those starts. To find two states that a downhill path joins, one charge's structure is then given the other charge and relaxed. Each method relaxed both states at those spins, and followed each along the line through the minima, with closed shells kept unpolarised. Lower electronic states were searched for at both minima's structures, and not at the other points. The points take a looser SCF tolerance than the default, which moved a test's energy by under 0.2 meV. Where the carrier leaves its orbital on the defect, the difference of the two curves is extended as a straight line. Levels have Kumagai and Oba's correction (Phys. Rev. B 89, 195205), and count from that method's own band edges. The ions beyond the cell are added, as a second vibration that a point charge displaces, to the relaxation energies, Huang–Rhys factors, light, barriers and cross-sections. Cross-sections follow Alkauskas, Yan and Van de Walle (Phys. Rev. B 90, 075202), on each method's anharmonic curves. All take HSE06's electron–phonon coupling with the bands within 26 meV of the edge, uncorrected for the cell's charge, and a point charge's Sommerfeld factor at HSE06's harmonic mean mass. That analysis is by our own code. There is no spin–orbit coupling, dispersion term, vibrational entropy or narrowing of the gap by vibrations.", "lab_check": {"result": "This kind missed most of the marks that were set before it was compared with measurements. Only its levels passed. The figures are HSE06's, mostly for Si, Ge and GaN, and no gate oxide or silicon nitride was checked.", "levels": "Passed in HSE06 and DD-r²SCAN, and missed in the other two. 55 of 57 were found, and missed by 0.13 eV on average (10% of the gap), and by up to 0.67. DD-r²SCAN's missed by 0.13, HISS's by 0.18 and r²SCAN's by 0.28. Differences within a host missed by 0.14 eV, which is 90% of their mean size, though those over 0.2 eV had the right sign in 93% of pairs. The only three in oxides (Ga₂O₃ and ZnO) were all about 0.4 eV too shallow (34 to 71% of their depth). HSE06's gaps of GaN and AlN are 8% too narrow, and the other hybrids' 5 to 16% too wide. Oxides' gaps may be further off.", "relaxation_energies": "Missed. 20 were too large by 0.17 eV on average (53% of the measured mean), as an offset and not a factor, and the other hybrids' were larger still. In GaN about 0.07 eV of that comes from how the measured ones are defined. Changes within a host were good to 28%, and those over 0.1 eV had the right sign in 96% of pairs. Ten phonon energies were 37% too low, largely as they leave out the ions beyond the cell.", "light": "Missed. All 16 energies were too low, by 0.45 eV on average (17%; DD-r²SCAN's missed by 12% and HISS's by 11%) and by up to 1.3 in ZnO, though changes over 0.2 eV within a host all had the right sign. Ten widths in GaN were within 11% on average, but their order was unreliable.", "cross_sections": "Missed badly. 30 of 44 got a value. The 16 that release under three times their relaxation energy were off by a median factor of 10, and by up to 10⁵. The other 14 were off by a median factor of about 6,000, and by up to 10¹⁰ or more, nearly all too low, as were all 7 at attractive centres.", "barriers": "Missed. The cross-sections' own had a value for only 11, which missed by 0.02 eV on average, or as much as their size. Of the 16 classical barriers on the curves, 8 were under 0.1 eV, and the rest were 0.12 to 2.3 eV. So a high barrier or a small cross-section here doesn't show that the real capture is slow."}, "known_error": "A random sample, of 69 levels of 25 defects, was repeated in HSE06 in a cell about twice as large, at one k-point. In gaps over 2 eV the levels moved by 0.3% of the gap on average, the relaxation energies by 1.5% of their mean and the barriers by 5% of theirs. In narrower gaps those were 1.3%, 7% and 27%, the last mostly in a few cases. Cross-sections typically moved under twofold, but at worst by over 10⁵ (in Ge). By the later, fuller set of those repeats, about one in nine distances between the minima, and one in seven Huang–Rhys factors, moved by 10% or more. Searching 26 crossings in all coordinates changed their barriers by about 20% of their mean, and lowered 5 by over 0.1 eV. In a small cell, VASP's HSE06 repeated 172 sums of the two relaxation energies to 0.3% of their mean in the wider gaps, and to 0.5% in the narrower. In one more it ended in another electronic state, and was 55% higher. A barrier that rests on an extended curve is rough. Searching 61 defects again, with three times the random moves, found a lower state at 7 of their 183 stable charges (4%).", "definitions": "Q is the mass-weighted distance along the straight line from the higher charge's minimum (x = 0) to the lower's (x = 1). A charge's relaxation energy is its energy at the other's structure above its own minimum. Its phonon energy is from the cell's curvature along Q about that minimum, and its Huang–Rhys factor counts the phonons in its relaxation. A barrier on the curves is the least classical energy at which the two states meet, with the carrier at its band's edge. Tunnelling or a crossing off the line can make a real activation energy far lower, and a repulsive centre's field adds to it. Marcus's is (released − λ)²/4λ, for the mean relaxation energy λ, where the two are within twofold. A capture is inverted if it releases more than the final charge's relaxation energy. Light's energies are vertical ones, between the level and that band's edge. They're given where they lie in the gap and both charges keep the carrier on the defect, and don't show that it glows. A width is at half height, for a Gaussian. It takes one vibration along the line for all those in the cell, and so is narrower than they would give wherever soft and stiff ones both take part. A cross-section is for direct capture by many phonons alone, into one final structure, and is the coefficient over √(3kT/m), with the density-of-states mass. It leaves out capture through excited or hydrogen-like states, other vibrations, Auger capture and light, so a real one can be far larger. The carrier is taken to be in its band, though many oxides trap holes by themselves. A host's atom between the sites, with an empty site beside it, has sometimes just swung aside by about 1 Å, with its bonds whole. A small v is a vacancy.", "notes_with_values_in_HSE06_unless_they_name_another_method": ["Some of these results are doubtful; see the notes after them."], "band_gap_eV": {"HSE06": 3.21, "DD-r²SCAN": 3.69, "HISS": 4.06, "r²SCAN": 2.36}, "level_above_valence_band_eV": {"HSE06": 0.44, "DD-r²SCAN": 0.49, "HISS": 0.66, "r²SCAN": 0.0}, "distance_between_the_minima_u½Å": {"HSE06": 6.48, "DD-r²SCAN": 6.52, "HISS": 6.97, "r²SCAN": 0.96}, "longest_move_of_an_atom_Å": {"HSE06": 0.71, "DD-r²SCAN": 0.72, "HISS": 0.78, "r²SCAN": 0.11}, "part_of_each_relaxation_energy_from_ions_beyond_the_cell_eV": 0.14, "states": [{"charge": 1, "net_spin_μB": 0, "structure_in_HSE06": "One As lies 0.52 Å from a 4-fold site of N, with 1 N at 2.10 Å, 3 Ga at 2.27 to 2.42 Å and 1 Mg at 2.49 Å. One Mg lies 0.93 Å from a 4-fold site of Ga, with 4 N at 1.97 to 2.23 Å, 1 As at 2.49 Å and 2 Ga at 2.62 Å. Those two atoms are 2.49 Å apart. Of the host's other atoms, these have drawn apart: Ga–N from 1.95 to 2.77 Å.", "relaxation_energy_eV": {"HSE06": 0.49, "DD-r²SCAN": 0.43, "HISS": 0.7, "r²SCAN": 0.24}, "phonon_energy_meV": {"HSE06": 28, "DD-r²SCAN": 28, "HISS": 32, "r²SCAN": 30}, "Huang_Rhys_factor": {"HSE06": 14.0, "DD-r²SCAN": 12.0, "HISS": 19.0, "r²SCAN": 4.7}}, {"charge": 0, "net_spin_μB": 1, "structure_in_HSE06": "One As lies on a 4-fold site of N, with 3 Ga at 2.29 Å and 1 Mg at 2.52 Å. One Mg lies 0.68 Å from a 4-fold site of Ga, with 4 N at 1.99 to 2.46 Å and 1 As at 2.52 Å. Those two atoms are 2.52 Å apart.", "relaxation_energy_eV": {"HSE06": 2.31, "DD-r²SCAN": 2.43, "HISS": 2.76, "r²SCAN": 0.28}, "phonon_energy_meV": {"HSE06": 33, "DD-r²SCAN": 34, "HISS": 37, "r²SCAN": 35}, "Huang_Rhys_factor": {"HSE06": 67.0, "DD-r²SCAN": 68.0, "HISS": 72.0, "r²SCAN": 5.4}}], "electron_capture": {"reaction": "As_N–Mg_Ga(+1) + e⁻ → As_N–Mg_Ga(0)", "centre": "attractive", "energy_released_eV": {"HSE06": 2.77, "DD-r²SCAN": 3.2, "HISS": 3.39, "r²SCAN": 2.36}, "barrier_rests_on_an_extended_curve_in": "HSE06, DD-r²SCAN and HISS", "barrier_on_the_curves_eV": {"HSE06": 0.05, "r²SCAN": "over 2.5"}, "Marcus's_barrier_eV": {"r²SCAN": "over 2.5"}, "emitted_light_eV": {"HSE06": 0.47, "DD-r²SCAN": 0.77, "HISS": 0.64, "r²SCAN": 2.08}, "its_width_at_0_K_eV": {"DD-r²SCAN": 0.49, "HISS": 0.48, "r²SCAN": 0.32}, "absorbed_light_that_frees_the_carrier_eV": {"DD-r²SCAN": 3.63}, "doubts_on_the_cross_section": "The coupling is that of one of several orbitals of nearly the same energy, so the carrier's own may differ. With the coupling at As_N–Mg_Ga(+1) instead, HSE06 gives 1e-14 cm². An attractive centre often captures much faster through its hydrogen-like states.", "direct_multiphonon_cross_section_at_300_K_cm²": {"HSE06": 6e-16, "DD-r²SCAN": 6.1e-17, "HISS": 1.8e-16}, "its_range_among_the_hybrids_in_decades": 1.0, "in_HSE06": {"coupling_eV_per_u½Å": 0.0032, "coupling_taken_at": "As_N–Mg_Ga(0)", "Sommerfeld_factor_at_300_K": 7.4, "coefficient_at_300_K_cm³_per_s": 1.6e-08, "cross_section_cm²": {"150 K": 7.9e-16, "450 K": 5.2e-16}, "its_activation_energy_near_300_K_eV": -0.01}}, "hole_capture": {"reaction": "As_N–Mg_Ga(0) + h⁺ → As_N–Mg_Ga(+1)", "centre": "neutral", "energy_released_eV": {"HSE06": 0.44, "DD-r²SCAN": 0.49, "HISS": 0.66, "r²SCAN": 0.0}, "barrier_on_the_curves_eV": {"HSE06": 0.0, "DD-r²SCAN": 0.01, "HISS": 0.0, "r²SCAN": 0.06}, "Marcus's_barrier_eV": {"r²SCAN": 0.06}, "emitted_light_eV": {"DD-r²SCAN": 0.06}, "absorbed_light_that_frees_the_carrier_eV": {"HSE06": 2.75, "DD-r²SCAN": 2.92, "HISS": 3.42, "r²SCAN": 0.28}, "direct_multiphonon_cross_section_at_300_K_cm²": {"HSE06": 1.6e-14, "DD-r²SCAN": 1.2e-14, "HISS": 1.7e-14}, "its_range_among_the_hybrids_in_decades": 0.2, "in_HSE06": {"coupling_eV_per_u½Å": 0.0077, "coupling_taken_at": "As_N–Mg_Ga(+1)", "Sommerfeld_factor_at_300_K": 1.0, "coefficient_at_300_K_cm³_per_s": 1.6e-07, "cross_section_cm²": {"150 K": 2.6e-14, "450 K": 1.2e-14}, "its_activation_energy_near_300_K_eV": -0.02}}, "agreement_between_methods": {"the_level_lies": {"in the gap's lower half": "HSE06, DD-r²SCAN, HISS and r²SCAN"}, "the_lower_barrier_on_the_curves_is": {"neither, within 0.05 eV or both too high": "HSE06", "the hole's": "DD-r²SCAN, HISS and r²SCAN"}, "the_electron's_capture_is": {"inverted": "HSE06, DD-r²SCAN, HISS and r²SCAN"}, "the_hole's_capture_is": {"not inverted": "HSE06, HISS and r²SCAN", "inverted": "DD-r²SCAN"}, "range_of_λ_among_the_hybrids_as_percent_of_its_mean": 22}, "atoms_in_HSE06": {"orbital_that_takes_the_carrier": "By Löwdin's projections at x = 0.5 and one k-point, which can make like atoms differ, it has 42% on As1 (mostly p) and 21% on N3 (mostly p), and 5% on the half of the atoms that is furthest from the defect.", "bonds_and_near_distances_that_change_most_Å_from_+1_to_0": ["N3–As1 2.104 → 3.239", "Ga5–N3 2.773 → 1.931", "N4–Mg1 2.229 → 2.456", "Ga3–As1 2.423 → 2.289", "Ga2–As1 2.418 → 2.288", "Ga4–Mg1 2.617 → 2.745"], "columns": "atom | place at x = 0, in Å from the defect's middle | move to x = 1, in Å | moments at x = 0 and 1, in μB | Bader charges likewise", "nearest_atoms": ["As1 | -0.22 0.13 1.22 | 0.26 -0.15 0.31 | 0.00 0.48 | -0.48 -0.85", "Mg1 | 0.22 -0.13 -1.22 | -0.19 0.11 0.22 | 0.00 0.05 | 1.68 1.67", "N1 | 1.83 1.00 -1.08 | -0.07 -0.03 0.06 | 0.00 0.06 | -1.81 -1.79", "N2 | 0.04 -2.09 -1.08 | -0.01 0.08 0.06 | 0.00 0.06 | -1.81 -1.79", "N3 | -1.37 0.78 -0.42 | -0.33 0.19 -0.60 | 0.00 0.06 | -1.58 -1.79", "N4 | 0.09 -0.05 -3.44 | -0.06 0.03 -0.01 | 0.00 0.00 | -1.75 -1.74", "Ga1 | -1.87 1.08 2.46 | 0.05 -0.03 -0.13 | 0.00 0.03 | 1.50 1.50", "Ga2 | -0.03 -2.06 2.24 | 0.06 -0.10 0.10 | 0.00 0.03 | 1.52 1.50", "Ga3 | 1.77 1.05 2.24 | 0.12 -0.01 0.10 | 0.00 0.03 | 1.52 1.50", "Ga4 | 0.04 -2.04 -2.99 | 0.00 0.10 0.04 | 0.00 0.01 | 1.66 1.66", "Ga5 | -1.55 0.89 -3.19 | -0.09 0.05 0.23 | 0.00 0.01 | 1.60 1.67"]}, "curves_in_HSE06": {"columns": "x | Q in u½Å | the cell's energy in eV above its own minimum, of As_N–Mg_Ga(+1) | of As_N–Mg_Ga(0). Brackets mark a point that the curve leaves out, as one charge's electrons are changing their state there or before it, and a dash one that wasn't obtained.", "points": ["-0.49 | -3.18 | 2.701 | –", "-0.40 | -2.62 | 1.465 | –", "-0.30 | -1.93 | 0.609 | (3.632)", "-0.27 | -1.72 | 0.447 | (3.416)", "0.00 | 0.00 | 0.000 | 2.164", "0.17 | 1.08 | 0.067 | 1.582", "0.33 | 2.16 | 0.186 | 1.099", "0.50 | 3.24 | 0.279 | 0.699", "0.67 | 4.32 | 0.315 | 0.369", "0.83 | 5.40 | 0.311 | 0.114", "1.00 | 6.48 | 0.349 | 0.000", "1.20 | 7.75 | 0.691 | 0.263", "1.29 | 8.33 | 1.072 | 0.634", "1.40 | 9.06 | 1.889 | 1.450", "1.50 | 9.73 | 3.093 | 2.661"]}, "host_crystal": {"primitive_cell_Å": ["3.1839 0.0000 0.0000", "-1.5920 2.7574 0.0000", "0.0000 0.0000 5.1846"], "supercell_matrix": [[3, -1, 1], [-2, -3, 2], [1, -2, -2]], "nearest_image_Å": 12.6, "means_over_directions_in_r²SCAN": {"optical_permittivity": 5.43, "static_permittivity": 9.95, "mean_longitudinal_optical_phonon_meV": 91}, "masses_of_one_band_and_valley_in_HSE06": {"electron": {"density_of_states": 0.2, "harmonic_mean": 0.2}, "hole": {"density_of_states": 1.4, "harmonic_mean": 0.51}}}, "notes_on_the_results": {"notes_with_values_in_HSE06_unless_they_name_another_method": ["As_N–Mg_Ga(+1) is never the lowest charge (a negative U), by at least 0.00 eV: +3 and 0 are equal at 0.44 eV from the valence band's edge.", "In the search for starts As_N–Mg_Ga(+1) had another spin within 0.1 eV, so its spin is undecided.", "In r²SCAN the search's lowest As_N–Mg_Ga(+1) had a net spin of 2 μB, but that method's values here are at HSE06's spin.", "At its own structure As_N–Mg_Ga(+1) has a lower electronic state than the one whose values are given: by 0.03 eV in r²SCAN (net spin 0 μB).", "At the other charge's structure As_N–Mg_Ga(+1) has a lower electronic state than the one whose values are given: by 0.09 eV in HSE06 (net spin 2 μB), 0.15 eV in DD-r²SCAN (net spin 2 μB), 0.14 eV in HISS (net spin 2 μB) and 0.09 eV in r²SCAN (net spin 2 μB).", "In HSE06, DD-r²SCAN and HISS an atom moves by over 0.6 Å, so one straight vibration describes the change only roughly.", "In r²SCAN an atom ended over 0.25 Å from its start, so the values are for another structure than HSE06's."]}, "run_times": ["HSE06 relaxation and search for lower electronic states in our DFT code, 3 runs (156 atoms): 24 to 33 s each on one H100.", "HSE06 in our DFT code: both charges' relaxations, the points of both curves, and the searches for lower electronic states (156 atoms): 312 s on one H100.", "HSE06 relaxation of the perfect supercell, and band edges in the primitive cell, in our DFT code (156 atoms): 19 s on one H200.", "HSE06 electron–phonon couplings with the band edges in our DFT code (156 atoms): 122 s on one H100.", "DD-r²SCAN in our DFT code: both charges' relaxations, the points of both curves, and the searches for lower electronic states (156 atoms): 348 s on one H100.", "DD-r²SCAN relaxation of the perfect supercell, and band edges in the primitive cell, in our DFT code (156 atoms): 17 s on one H200.", "HISS in our DFT code: both charges' relaxations, the points of both curves, and the searches for lower electronic states (156 atoms): 432 s on one H100.", "HISS relaxation of the perfect supercell, and band edges in the primitive cell, in our DFT code (156 atoms): 28 s on one H200.", "r²SCAN in our DFT code: both charges' relaxations, the points of both curves, and the searches for lower electronic states (156 atoms): 2,252 s on 32 vCPUs (Intel Xeon 6975P-C).", "r²SCAN relaxation of the perfect supercell, and band edges in the primitive cell, in our DFT code (156 atoms): 12 s on one H200."]}